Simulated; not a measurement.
{"formula": "Cr2Am(P2O7)2", "space_group": "P-1", "property": "magnetic ground state among collinear orders", "method": {"name": "r²SCAN+U (U = 1 eV on Cr)", "program": "dft", "known_error": "On oxides and halides with a U in our tests, it told rightly whether a magnet has a net moment or is an antiferromagnet in 158 of 184, missed measured ordered moments by 0.3 μB on average, and gave an order to 10 of 11 that really have none."}, "notes": ["The moments are spins alone, and a site's is that within a sphere whose radius is about 0.4 of its atom's shortest bond.", "The values with spin–orbit coupling rest on a further run, with no atom moved and the spins started along c. All the others leave it out.", "Nearly all the compounds of Am from which the hull is built are copies of like elements' compounds, so a missing competing phase is likelier than usual.", "A partly filled 5f shell has several states in r²SCAN, and a calculation can end in one that is up to 0.1 eV per atom above the lowest, with another gap and another ranking of the magnetic orders. In our tests against measurement, r²SCAN bound trivalent americium too weakly, by about 0.8 eV for each Am atom, and tetravalent by 0.4. So it can make americium divalent where it really isn't.", "The moments on americium are the spins alone, without the orbital moment. In trivalent americium, the usual kind, the orbital moment cancels the spin, so americium may really have no moment.", "r²SCAN puts the filled 5f levels of americium too high and the empty ones too low, so the real gap may be much wider than r²SCAN's, as it was by 1.5 to 2 eV in our tests of three dioxides.", "The ground state's band edges weren't searched for again with spin–orbit coupling, so its gap with that may be too wide. The ground state's two gaps alone don't show whether spin–orbit coupling has inverted the bands.", "With spin–orbit coupling a gap in r²SCAN+U is usually too narrow, unless the bands are inverted, so it needn't be nearer the real one than the gap without."], "caution": "Some of these results are doubtful; see the notes after them.", "values": {"magnetic_order": "antiferromagnetic", "kind_of_order_is_decided_in_this_method": true, "net_moment_μB_per_formula_unit": 0.0, "site_moments_μB": {"Cr": [2.45, -2.45], "Am": [6.44, -6.44]}, "with_spin_orbit": {"sizes_of_spin_moments_μB": {"Cr": 2.47, "Am": 6.24}}, "without_it_on_the_same_k_points": {"sizes_of_spin_moments_μB": {"Cr": 2.45, "Am": 6.44}}, "list_of_orders": [{"order": "the ground state's order (spins opposed in all of the Am–Cr pairs at 3.62 Å, none at 4.22 Å, none at 4.51 Å and none of the Cr–Cr pairs at 5.02 Å)", "energy_meV_per_magnetic_atom": -1.5}, {"order": "spins opposed in all of the Am–Cr pairs at 3.62 Å, none at 4.22 Å, none at 4.51 Å and all of the Cr–Cr pairs at 5.02 Å", "energy_meV_per_magnetic_atom": -0.8}, {"order": "spins opposed in none of the Am–Cr pairs at 3.62 Å, none at 4.22 Å, none at 4.51 Å and all of the Cr–Cr pairs at 5.02 Å", "energy_meV_per_magnetic_atom": -0.5}, {"order": "parallel spins", "energy_meV_per_magnetic_atom": 0}, {"order": "Am opposed to Cr (spins opposed in all of the Am–Cr pairs at 3.62 Å, all at 4.22 Å, all at 4.51 Å and none of the Cr–Cr pairs at 5.02 Å)", "energy_meV_per_magnetic_atom": 9.6}]}, "structure": {"cell": {"a": 6.102, "b": 6.136, "c": 7.694, "alpha": 95.84, "beta": 102.16, "gamma": 106.31}, "sites": [["Cr", "2i", 0.3747, 0.6974, 0.2223], ["Am", "1a", 0, 0, 0], ["P", "2i", 0.179, 0.4565, 0.8045], ["P", "2i", 0.4739, 0.2493, 0.3346], ["O", "2i", 0.0724, 0.6979, 0.2735], ["O", "2i", 0.2059, 0.6446, 0.9607], ["O", "2i", 0.2627, 0.5891, 0.6499], ["O", "2i", 0.3012, 0.3643, 0.236], ["O", "2i", 0.3295, 0.2991, 0.8519], ["O", "2i", 0.4278, 0.0258, 0.2069], ["O", "2i", 0.4557, 0.2249, 0.5228]], "relaxed_in": "r²SCAN+U (U = 1 eV on Cr)", "starting_structure": "a guess, made by putting other elements into another crystal's structure, with its cell estimated from like compounds, by learned potentials and a fit to DFT's volumes"}, "ground_state": {"method": "r²SCAN+U", "program": "dft", "energy_above_hull_meV_per_atom": 25}, "notes_on_the_results": {"notes": ["By their coarse meshes of k-points, the list's energies can be several meV off.", "Spins are opposed in all of the Am–Cr pairs at 3.60 Å and in none at 4.22 Å. The spins form alternating (1 −1 1) layers, 4.0 Å apart.", "This is the lowest state found from 18 collinear starts. The list's distances and energies, per Cr or Am atom, are from rougher runs with fewer k-points, on the structure relaxed from parallel spins. With the two compared states relaxed and with the full k-points, this state lies 1.8 meV per Cr or Am atom below parallel spins. The list leaves out further states, from +2.5 up. In the list, the state at +9.6 is a metal.", "The electrons with a U may settle in several states, and this is the lowest that a search found in this cell."]}}